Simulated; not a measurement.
{"formula": "Cs2Pb(SeO3)2", "space_group": "R-3m", "property": "effective masses", "method": {"name": "r²SCAN without spin–orbit coupling or phonons, as the bare bands' conductivity masses, averaged over each edge's carriers at 300 K", "program": "The DFT code and BoltzTraP2 26.3.1"}, "notes": ["A carrier's mass is the harmonic mean over directions.", "The distance to the next band is the least at one k-point, among the states within 0.1 eV of the edge.", "Spin–orbit coupling on its heavy atoms can change the masses markedly.", "Coordinates of k are in the reciprocal axes of the conventional cell.", "The remaining notes are on the crystal's structure and ground state.", "The gap in r²SCAN is typically 20 to 30% too narrow, by our tests.", "With spin–orbit coupling a gap in r²SCAN is usually too narrow, so it needn't be nearer the real one than the gap without."], "caution": "Some of these results are doubtful; see the notes after them.", "values": {"electron_mass_mₑ": 0.48, "electron_masses_by_direction_mₑ": {"in the ab plane": 0.41, "along c": 0.7}, "electron_density_of_states_mass_mₑ": 0.48, "effective_density_of_conduction_states_at_300_K_per_cm3": 8.3e+18, "conduction_bottom_at": "zone-boundary point k = (0, 0, 1.5)", "distance_to_the_next_conduction_band_eV": 0.89, "hole_mass_mₑ": 3.5, "hole_masses_by_direction_mₑ": {"in the ab plane": 2.4, "along c": 35}, "hole_density_of_states_mass_mₑ": 10, "effective_density_of_valence_states_at_300_K_per_cm3": 7.9e+20, "valence_top_at": "near k = (0.3, 0.37, 0.76)", "distance_to_the_next_valence_band_eV": 0.54}, "structure": {"cell": {"a": 6.082, "c": 21.251}, "sites": [["Cs", "6c", 0, 0, 0.1995], ["Pb", "3a", 0, 0, 0], ["Se", "6c", 0, 0, 0.3781], ["O", "18h", 0.1468, 0.8532, 0.5885]], "relaxed_in": "r²SCAN", "starting_structure": "a calculated one, made by putting other elements into a structure from the Materials Project or the Crystallography Open Database and relaxing it with the learned potential PET-OMat"}, "ground_state": {"method": "r²SCAN", "program": "dft", "energy_above_hull_meV_per_atom": 0, "magnetic_order": "none"}, "notes_on_the_results": {"on_the_method": {"known_error": "We have no test on bands as narrow as its holes', whose masses depend strongly on the functional, and whose real carriers often hop as small polarons."}}, "run_times": {"this_property": ["r²SCAN single point with band energies, 3 runs (11 atoms, 50 k-points): from 8 s (bands at 1 k-point) to 11 s (bands at 32 k-points) on 4 vCPUs (Intel Xeon), summing to 29 s.", "r²SCAN single point with band energies, 4 runs (11 atoms, 50 k-points): from 9 s (bands at 195 k-points) to 19 s (bands at 320 k-points) on 16 vCPUs (Intel Xeon), summing to 57 s.", "BoltzTraP2, band interpolation and Boltzmann transport (11 atoms, 2 bands, 466 irreducible k-points): 14 s on 4 vCPUs (AMD EPYC).", "Together these used 18 vCPU-minutes."]}}